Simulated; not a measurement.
{"formula": "C14H28Li4O20", "space_group": "P-1", "property": "Bader charges", "method": {"name": "r²SCAN+rVV10, with Bader's analysis of the density", "program": "our DFT code", "known_error": "In our tests on over 100 crystals, our DFT code's and VASP's mean charges of an element differed by 0.01 e in the median, and by about 0.3 e at most, in perchlorates, where our DFT code's match a calculation with all the electrons."}, "notes": ["Sites are numbered by element in the order of the structure's list, and are given only where an element's atoms differ by 0.05 e or more.", "A Bader charge is not an oxidation state: in a salt it's usually smaller, and in an alloy it also counts how the atoms share the space.", "Our own script averages the atoms' charges, and gives any maximum of the density on a bond between two like atoms of a non-metal or metalloid to those atoms.", "The remaining notes are on the crystal's structure and ground state.", "The gap in r²SCAN+rVV10 is typically 20 to 30% too narrow, by our tests."], "structure": {"cell": {"a": 6.863, "b": 9.447, "c": 9.768, "alpha": 65.63, "beta": 84.7, "gamma": 82.44}, "sites": [["Li", "2i", 0.1155, 0.2393, 0.0496], ["Li", "2i", 0.2689, 0.0046, 0.3571], ["H", "2i", 0.0387, 0.9545, 0.2115], ["H", "2i", 0.1345, 0.1672, 0.5834], ["H", "2i", 0.1677, 0.5531, 0.0555], ["H", "2i", 0.204, 0.6585, 0.8882], ["H", "2i", 0.2107, 0.2591, 0.7819], ["H", "2i", 0.2403, 0.9522, 0.1184], ["H", "2i", 0.245, 0.4125, 0.8028], ["H", "2i", 0.2796, 0.0658, 0.7054], ["H", "2i", 0.307, 0.769, 0.0271], ["H", "2i", 0.4065, 0.5156, 0.237], ["H", "2i", 0.447, 0.6846, 0.3693], ["H", "2i", 0.4166, 0.8756, 0.6731], ["H", "2i", 0.5077, 0.794, 0.078], ["H", "2i", 0.5435, 0.1182, 0.169], ["C", "2i", 0.013, 0.5469, 0.5396], ["C", "2i", 0.1374, 0.4404, 0.3542], ["C", "2i", 0.1521, 0.316, 0.2952], ["C", "2i", 0.1859, 0.6261, 0.5069], ["C", "2i", 0.2508, 0.6957, 0.6056], ["C", "2i", 0.2937, 0.5287, 0.3174], ["C", "2i", 0.3172, 0.6226, 0.3928], ["O", "2i", 0.1303, 0.1795, 0.3913], ["O", "2i", 0.1571, 0.0107, 0.1696], ["O", "2i", 0.1576, 0.6647, 0.985], ["O", "2i", 0.1584, 0.1396, 0.6896], ["O", "2i", 0.1958, 0.3526, 0.1574], ["O", "2i", 0.2537, 0.297, 0.8528], ["O", "2i", 0.2491, 0.6094, 0.7448], ["O", "2i", 0.3155, 0.827, 0.5467], ["O", "2i", 0.3884, 0.8495, 0.024], ["O", "2i", 0.472, 0.9347, 0.7213]], "relaxed_in": "r²SCAN+rVV10", "starting_structure": "a measured one from the Crystallography Open Database"}, "values": {"mean_charges_e": {"Li": 0.9, "H": 0.56, "C": 0.48, "O": -1.3}, "charges_of_unlike_sites_e": {"H1": 0.64, "H2": 0.63, "H3": 0.63, "H4": 0.64, "H5": 0.64, "H6": 0.64, "H7": 0.64, "H8": 0.63, "H9": 0.64, "H10": 0.09, "H11": 0.07, "H12": 0.64, "H13": 0.63, "H14": 0.63, "C1": 0.0, "C2": -0.04, "C3": 1.75, "C4": -0.04, "C5": 1.75, "C6": -0.03, "C7": -0.03, "O1": -1.3, "O2": -1.34, "O3": -1.3, "O4": -1.27, "O5": -1.31, "O6": -1.3, "O7": -1.28, "O8": -1.3, "O9": -1.27, "O10": -1.29}, "mean_basin_volumes_Å3": {"Li": 3.2, "H": 2.4, "C": 8.3, "O": 18.3}}, "ground_state": {"method": "r²SCAN+rVV10", "program": "our DFT code", "energy_above_hull_meV_per_atom": 72, "magnetic_order": "none"}, "notes_on_the_results": {"notes": ["The remaining notes are on the crystal's structure and ground state.", "Its volume ends 6% smaller than in the measured structure from which it began. The calculation leaves out thermal and zero-point expansion."]}, "run_times": {"this_property": ["Our DFT code, r²SCAN+rVV10 single point with Bader charges (66 atoms, 72 k-points): 48 s on 16 vCPUs (AMD EPYC)."]}}